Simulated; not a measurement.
{"formula": "La2Pt6CuB", "space_group": "R-3m", "property": "electric field gradients and quadrupole couplings", "method": {"name": "r²SCAN", "program": "dft", "known_error": "These runs use's own PAW data, which differ from the ground state's."}, "notes": ["The gradients are for atoms at rest. Vzz is the tensor's principal value of largest size. A coupling is the size of eQVzz/h, for the isotope's tabulated quadrupole moment Q (Stone, IAEA, INDC(NDS)-0833, 2021).", "Spin–orbit coupling is left out, which can move the gradients at and beside Pt. In our tests it moved some heavy elements' by next to nothing, and Bi's in Bi₂Se₃ by over half.", "We haven't compared a gradient at Pt with measurement, so the known error doesn't cover it."], "caution": "Some of these results are doubtful; see the notes after them.", "structure": {"cell": {"a": 5.636, "c": 19.935}, "sites": [["La", "6c", 0, 0, 0.2878], ["Pt", "18h", 0.1614, 0.8386, 0.1024], ["Cu", "3a", 0, 0, 0], ["B", "3b", 0, 0, 0.5]], "relaxed_in": "r²SCAN", "starting_structure": "a calculated one from the Alexandria database"}, "values": {"sites": {"La": {"Vzz_1e21_V_per_m2": 4.03, "asymmetry": 0.0, "isotope": "139La", "quadrupole_coupling_size_MHz": 20.1, "highest_NQR_line_MHz": 4.31}, "Pt": {"Vzz_1e21_V_per_m2": -29.1, "asymmetry": 0.38, "Vzz_axis": "at 20° to its shortest bond (to B)"}, "Cu": {"Vzz_1e21_V_per_m2": -6.48, "asymmetry": 0.0, "isotope": "63Cu", "quadrupole_coupling_size_MHz": 34.5, "highest_NQR_line_MHz": 17.2}, "B": {"Vzz_1e21_V_per_m2": -0.28, "asymmetry": 0.0, "isotope": "11B", "quadrupole_coupling_size_MHz": 0.273, "highest_NQR_line_MHz": 0.137}}}, "ground_state": {"method": "r²SCAN", "program": "dft", "energy_above_hull_meV_per_atom": 34, "magnetic_order": "none"}, "notes_on_the_results": {"notes": ["By Löwdin's projections in the DFT code, Pt's d orbitals hold 8.98 electrons, and dxy + dx²−y² − (dxz + dyz)/2 − dz² is +0.20, with z along the axis of Vzz. These counts move charge from anions to cations, so they compare only between sites with like neighbours, and to about 0.03 electron. A positive imbalance makes Vzz more positive, but uneven p orbitals, which aren't counted, often outweigh it.", "The gradient at Pt is what is left of large parts that cancel.", "At La, Cu and B, a coarser mesh of k-points may change the gradient by up to a quarter, or by 0.04 × 10²¹ V/m² where it is small."]}, "run_times": {"this_property": ["r²SCAN single point with electric field gradients (10 atoms, 2,560 k-points): 3.0 min on 4 vCPUs (Intel Xeon).", "r²SCAN single point with electric field gradients on a coarser k-mesh as a check (10 atoms, 1,372 k-points): 1.9 min on 4 vCPUs (Intel Xeon).", "r²SCAN single point (10 atoms, 675 k-points): 34 s on 4 vCPUs (AMD EPYC).", "Together these used 22 vCPU-minutes."]}}